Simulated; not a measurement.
{"formula": "NpPd2Au3", "space_group": "Imm2", "property": "electric field gradients and quadrupole couplings", "method": {"name": "r²SCAN", "program": "our DFT code", "known_error": "These runs use our DFT code's usual PAW data, as the ground state did."}, "notes": ["The gradients are for atoms at rest. Vzz is the tensor's principal value of largest size. A coupling is the size of eQVzz/h, for the isotope's tabulated quadrupole moment Q (Stone, IAEA, INDC(NDS)-0833, 2021). A site's number counts its element's sites in the structure's order.", "Spin–orbit coupling is left out, which can move the gradients at and beside Np and Au. In our tests it moved some heavy elements' by next to nothing, and Bi's in Bi₂Se₃ by over half.", "The gradients are those of the magnetic state, whose order, uneven filling of the orbitals or slight distortion can give a site a gradient or an asymmetry that the structure's symmetry forbids. Where it makes a site's atoms differ, the largest is given. An NQR line leaves out the hyperfine field of that order, which would split it.", "The remaining notes are on the crystal's structure and ground state.", "A partly filled 5f shell has several states in r²SCAN, and a calculation can end in one that is up to 0.1 eV per atom above the lowest, with another gap and another ranking of the magnetic orders. In our tests, r²SCAN's volumes for metals with moments on uranium, plutonium or americium ran from 6% too small to 15% too large.", "The ground state's moments on neptunium are the spins alone, without the orbital moments that spin–orbit coupling brings. The real moments on neptunium, and their order, may be quite different, and in many such metals they vanish.", "DFT can miss strong correlation in the 5f bands of neptunium, so the real states at the Fermi level may be quite different.", "r²SCAN can give a metal moments that are too large, or that the real one lacks, and can choose the wrong order."], "caution": "Some of these results are doubtful; see the notes after them.", "structure": {"cell": {"a": 5.408, "b": 5.479, "c": 7.64}, "sites": [["Np", "2a", 0, 0, 0], ["Pd", "4d", 0, 0.2497, 0.3721], ["Au", "2b", 0, 0.5, 0.7445], ["Au", "4c", 0.2492, 0, 0.6209]], "relaxed_in": "r²SCAN", "starting_structure": "a guess, made by putting other elements into another crystal's structure, and relaxing or resizing it with learned potentials"}, "values": {"sites": {"Np": {"Vzz_1e21_V_per_m2": null}, "Pd": {"Vzz_1e21_V_per_m2": -10.7, "asymmetry": 0.04, "isotope": "105Pd", "quadrupole_coupling_size_MHz": 171, "highest_NQR_line_MHz": 51.4}, "Au1": {"Vzz_1e21_V_per_m2": 1.66, "asymmetry": 0.26, "Vzz_axis": "along b", "isotope": "197Au", "quadrupole_coupling_size_MHz": 22.0, "highest_NQR_line_MHz": 11.1}, "Au2": {"Vzz_1e21_V_per_m2": -34.3, "asymmetry": 0.02, "Vzz_axis": "at 36° to its shortest bond (to Au)", "isotope": "197Au", "quadrupole_coupling_size_MHz": 453, "highest_NQR_line_MHz": 227}}}, "ground_state": {"method": "r²SCAN", "program": "our DFT code", "energy_above_hull_meV_per_atom": 0, "magnetic_order": "antiferromagnetic", "kind_of_order_is_decided_in_this_method": false}, "notes_on_the_results": {"notes": ["In 10²¹ V/m², Vzz comes out as +1.31 (asymmetry 0.84) at Np. That isn't given as a value, since the f shell may be partly filled, and this calculation can't be relied on for which of its orbitals are filled.", "At Au1, a coarser mesh of k-points changes the gradient by 6%.", "By Löwdin's projections in our DFT code, Au1's d orbitals hold 9.73 electrons, and dxy + dx²−y² − (dxz + dyz)/2 − dz² is −0.01, with z along the axis of Vzz; Au2's d orbitals hold 9.64 electrons, and dxy + dx²−y² − (dxz + dyz)/2 − dz² is +0.02, with z along the axis of Vzz. These counts move charge from anions to cations, so they compare only between sites with like neighbours, and to about 0.03 electron. A positive imbalance makes Vzz more positive, but uneven p orbitals, which aren't counted, often outweigh it.", "The gradient at Pd is what is left of large parts that cancel. In our repeats of gradients over 0.3 × 10²¹ V/m² that passed our other checks, our DFT code's and VASP's sizes differed by over a quarter at 3 of 36 sites of Pd.", "The gradient at Au1 and Au2 is less sure than the known error says. Those of linear gold(I) were 11 to 38% too small, and those of square-planar gold(III) up to 1.9 mm/s off, most of all where the measured one is near zero.", "At Pd, a coarser mesh of k-points may change the gradient by up to a quarter, or by 0.04 × 10²¹ V/m² where it is small.", "Where the asymmetry is near 1, Vzz's sign and axis say little.", "The remaining notes are on the crystal's structure and ground state.", "Its orders lie further apart than couplings of spins could put them, mostly by their fillings of the 5f orbitals, so the order is in doubt."]}, "run_times": {"this_property": ["Our DFT code, r²SCAN single point with electric field gradients (12 atoms, 864 k-points, spin-polarised): 4.9 min on 16 vCPUs (AMD EPYC).", "Our DFT code, r²SCAN single point with electric field gradients on a coarser k-mesh as a check (12 atoms, 405 k-points, spin-polarised): 7.6 min on 16 vCPUs (Intel Xeon).", "Our DFT code, r²SCAN single point (12 atoms, 405 k-points, spin-polarised): 14 min on 16 vCPUs (Intel Xeon).", "Together these used 7.1 vCPU-hours."]}}